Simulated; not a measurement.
{"formula": "Hf3TaRu2", "space_group": "P4/mmm", "property": "Bader charges", "method": {"name": "r²SCAN, with Bader's analysis of the density", "program": "our DFT code", "known_error": "In our tests on over 100 crystals, our DFT code's and VASP's mean charges of an element differed by 0.01 e in the median, and by about 0.3 e at most, in perchlorates, where our DFT code's match a calculation with all the electrons."}, "notes": ["Sites are numbered by element in the order of the structure's list, and are given only where an element's atoms differ by 0.05 e or more.", "A Bader charge is not an oxidation state: in a salt it's usually smaller, and in an alloy it also counts how the atoms share the space.", "Our own script averages the atoms' charges, and gives any maximum of the density on a bond between two like atoms of a non-metal or metalloid to those atoms.", "Electrons between the atoms, as in an electride, count as an atom's unless the density has a maximum there.", "The values leave out spin–orbit coupling."], "structure": {"cell": {"a": 3.226, "c": 10.304}, "sites": [["Hf", "1a", 0, 0, 0], ["Hf", "2g", 0, 0, 0.3136], ["Ta", "1d", 0.5, 0.5, 0.5], ["Ru", "2h", 0.5, 0.5, 0.1562]], "relaxed_in": "r²SCAN", "starting_structure": "a calculated one from the Alexandria database"}, "values": {"mean_charges_e": {"Hf": 1.32, "Ta": -0.75, "Ru": -1.61}, "charges_of_unlike_sites_e": {"Hf1": 1.57, "Hf2": 1.2}, "mean_basin_volumes_Å3": {"Hf": 14.0, "Ta": 23.0, "Ru": 21.2}}, "ground_state": {"method": "r²SCAN", "program": "our DFT code", "energy_above_hull_meV_per_atom": 52, "magnetic_order": "none"}, "run_times": {"this_property": ["Our DFT code, r²SCAN single point with Bader charges (6 atoms, 864 k-points): 25 s on 4 vCPUs (AMD EPYC)."]}}